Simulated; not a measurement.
{"formula": "Ni7Rh", "space_group": "Fm-3m", "property": "magnetocrystalline anisotropy and orbital moments", "method": {"name": "r²SCAN with spin–orbit coupling, by second variation with a local stand-in for r²SCAN's exchange–correlation kernel in the spins' response", "program": "dft", "known_error": "We haven't tested its orbital moments against measurements."}, "notes": ["Orbital moments are means over a site's atoms, within atomic spheres, in second variation, and positive where parallel to the atom's spin.", "The finest k-mesh has 432 points, with 60 empty bands and a smearing of 0.1 eV.", "An element's sites are numbered as they come in the structure.", "The remaining notes are on the crystal's structure and ground state.", "r²SCAN can give a metal moments that are too large, or that the real one lacks, and can choose the wrong order."], "structure": {"cell": {"a": 7.075}, "sites": [["Ni", "4a", 0, 0, 0], ["Ni", "24d", 0, 0.25, 0.25], ["Rh", "4b", 0.5, 0.5, 0.5]], "relaxed_in": "r²SCAN", "starting_structure": "a calculated one from the Alexandria database"}, "values": {"anisotropy_constant_MJ_per_m3": null, "spin_magnetisation_T": 0.83, "orbital_moments_μB": {"spins along a": {"Ni1": 0.06, "Ni2": 0.051, "Rh": 0.049}}}, "ground_state": {"method": "r²SCAN", "program": "dft", "energy_above_hull_meV_per_atom": 14, "magnetic_order": "ferromagnetic"}, "notes_on_the_results": {"notes": ["Spin–orbit coupling is added to the collinear state by second variation. In r²SCAN the spin moments within atomic spheres are Ni1 0.91, Ni2 0.87, Rh 0.72 μB.", "The crystal and its order are cubic, so to second order in the coupling no direction is favoured. The fourth-order constant that is left isn't calculated. In a metal it is usually some hundredths of a MJ/m³, but can be much more where an atom has a large orbital moment."]}, "run_times": {"this_property": ["r²SCAN single point with force-theorem magnetic anisotropy (8 atoms, 432 k-points, spin-polarised): 37 s on 4 vCPUs (AMD EPYC)."]}}